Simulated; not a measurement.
{"material": "amorphous Mg₀.₉Nb₀.₁O₁.₁₅ on Si₃Ge", "family": "amorphous insulators on silicon, germanium and other cubic channels", "design": {"channel": "Si3Ge", "host": "Mg", "guest": "Nb", "share": 0.1, "nitrogen": 0}, "what": "one cell of amorphous Mg₀.₉Nb₀.₁O₁.₁₅", "formula": "Mg52Nb6O67", "method": "Quenched from the melt with the learned potential PET-MAD, which also gave the vibrations, and relaxed with its cell in r²SCAN (our DFT code). The gap with vibrations is from one snapshot, so its difference from the gap at rest is noisy. A gap is at Γ. It passes over one filled level for every 20 anions, and up to as many empty ones that are spread over fewer than ten atoms. The optical permittivity is from r²SCAN in VASP.", "check_against_measurements": {"summary": "This method failed its check, against internal photoemission from one group on 12 channels and photoemission from seven groups on silicon. Between channels, a change in the insulator's conduction edge over the channel's valence edge was 0.68 eV off (root mean square), where 0.5 was allowed and predicting no change gives 0.70. A change of insulator was 0.69 eV off for electrons, against 0.64, and 0.87 for holes, against 0.92. Without silica, both were about twice as far off as predicting no change. Against internal photoemission, the conduction edges of insulators other than silica lay 0.5 eV too low on silicon, on average, and 0.5 eV too high on germanium. Barriers for holes were 0.7 eV too high on average, and Al₂O₃'s and HfO₂'s on silicon 0.9 to 2.3 eV too high. Nine of the alloy channels weren't compared, SiGe among them. The channel's gap, which the barrier for electrons subtracts, is unchecked, as are the density, the permittivity and the bonds.", "properties": {}}, "caveats": ["By our own rule, a cell is partly crystallised if its cations' strongest Bragg peak is over half a perfect crystal's. Glassy ones have 0.15 to 0.4 of it, and some lie between.", "The hybrid's gaps of these glasses can miss those of real films by about 2 eV either way. Silica's is 9.9 eV against a measured 8.9 (Afanas'ev and Stesmans, 2000)."], "quench_ps": 14.4, "partly_crystallised": false, "density_g_cm3": 3.332, "optical_permittivity_zz": 3.177, "gap_ev": {"r2scan": 3.897, "hse06": 4.881, "dielectric_dependent_pbe0": 6.215, "dielectric_dependent_pbe0_with_vibrations": 6.007}, "cations": {"Mg": {"anions_around": 4.769, "median_bond_angstrom": 2.029}, "Nb": {"anions_around": 5.5, "median_bond_angstrom": 1.948}}, "largest_force_left_ev_angstrom": 0.021, "structure_from_learned_potential": {"lattice_angstrom": [[11.342, 0.0, 0.0], [0.0, 11.342, 0.0], [0.0, 0.0, 11.342]], "sites_fractional": [["Mg", 0.8801, 0.4612, 0.0759], ["O", 0.3116, 0.5507, 0.1216], ["O", 0.3627, 0.2745, 0.6428], ["O", 0.1822, 0.8753, 0.4602], ["O", 0.7089, 0.841, 0.2209], ["O", 0.613, 0.6559, 0.4812], ["O", 0.4143, 0.296, 0.9198], ["Mg", 0.7249, 0.3414, 0.9187], ["O", 0.4596, 0.808, 0.093], ["Mg", 0.775, 0.7836, 0.0567], ["O", 0.8484, 0.7542, 0.6489], ["O", 0.0514, 0.6393, 0.2732], ["O", 0.2165, 0.3755, 0.2838], ["O", 0.5294, 0.8104, 0.7902], ["Mg", 0.2094, 0.6196, 0.9973], ["O", 0.6792, 0.605, 0.7167], ["Mg", 0.3225, 0.9363, 0.3582], ["Mg", 0.5641, 0.5033, 0.7934], ["Mg", 0.6396, 0.5336, 0.0965], ["Mg", 0.6863, 0.8648, 0.8371], ["O", 0.7218, 0.3821, 0.0846], ["Mg", 0.1049, 0.4808, 0.1961], ["Mg", 0.3813, 0.4589, 0.981], ["Mg", 0.9941, 0.9173, 0.9318], ["Mg", 0.551, 0.9705, 0.4625], ["Mg", 0.035, 0.752, 0.6714], ["Mg", 0.0524, 0.4802, 0.8881], ["Nb", 0.7952, 0.8499, 0.5287], ["O", 0.8335, 0.7605, 0.3975], ["Mg", 0.4688, 0.7255, 0.9295], ["Mg", 0.0892, 0.9594, 0.1528], ["Mg", 0.7878, 0.0519, 0.9908], ["Nb", 0.4804, 0.1907, 0.0242], ["O", 0.4545, 0.2934, 0.1556], ["Mg", 0.1959, 0.4371, 0.4404], ["Mg", 0.7094, 0.2264, 0.1564], ["Mg", 0.9662, 0.6876, 0.1329], ["O", 0.2962, 0.7483, 0.9284], ["O", 0.7945, 0.7399, 0.8885], ["O", 0.9948, 0.3352, 0.9734], ["Mg", 0.9254, 0.0067, 0.7145], ["O", 0.5357, 0.1514, 0.4755], ["Mg", 0.7242, 0.5375, 0.5489], ["O", 0.5642, 0.0834, 0.1698], ["Mg", 0.0257, 0.2433, 0.5356], ["O", 0.0397, 0.8899, 0.7715], ["Mg", 0.3444, 0.7064, 0.2077], ["O", 0.236, 0.4987, 0.5995], ["O", 0.5187, 0.1083, 0.759], ["O", 0.239, 0.8526, 0.2075], ["Mg", 0.2895, 0.6106, 0.7426], ["Mg", 0.1839, 0.111, 0.9878], ["O", 0.9335, 0.8549, 0.0813], ["Mg", 0.2196, 0.6861, 0.5174], ["Mg", 0.5444, 0.2423, 0.6409], ["O", 0.3012, 0.986, 0.7569], ["O", 0.8564, 0.488, 0.6493], ["O", 0.7882, 1.0, 0.8218], ["Nb", 0.7178, 0.1756, 0.4571], ["Mg", 0.0309, 0.5018, 0.6225], ["O", 0.6593, 0.2642, 0.3152], ["O", 0.3165, 0.6689, 0.3748], ["Mg", 0.3088, 0.8926, 0.0471], ["Mg", 0.1986, 0.1987, 0.2917], ["O", 0.4481, 0.5713, 0.6857], ["O", 0.5263, 0.5574, 0.9567], ["O", 0.9827, 0.0969, 0.938], ["Nb", 0.0045, 0.2318, 0.8321], ["Mg", 0.2329, 0.3593, 0.7496], ["Mg", 0.9014, 0.3783, 0.361], ["Mg", 0.3487, 0.1495, 0.788], ["O", 0.6383, 0.8807, 0.5864], ["O", 0.4355, 0.4373, 0.4103], ["O", 0.7974, 0.5162, 0.3849], ["O", 0.7285, 0.0149, 0.4016], ["Mg", 0.2526, 0.9137, 0.6099], ["O", 0.7223, 0.1671, 0.6221], ["O", 0.8368, 0.111, 0.1472], ["Mg", 0.374, 0.4349, 0.2447], ["O", 0.4904, 0.8948, 0.3136], ["Mg", 0.9433, 0.6169, 0.4064], ["O", 0.0077, 0.9331, 0.3005], ["O", 0.7967, 0.6261, 0.1332], ["Mg", 0.9784, 0.2209, 0.1141], ["Nb", 0.8337, 0.6097, 0.7885], ["O", 0.2245, 0.7555, 0.678], ["O", 0.6242, 0.345, 0.7753], ["Mg", 0.3394, 0.1434, 0.5046], ["O", 0.6464, 0.1786, 0.9757], ["Mg", 0.7696, 0.3378, 0.673], ["O", 0.007, 0.6149, 0.7783], ["O", 0.6636, 0.9142, 0.0114], ["Mg", 0.4675, 0.953, 0.7092], ["O", 0.0514, 0.6554, 0.5288], ["O", 0.8753, 0.2253, 0.439], ["Mg", 0.4032, 0.4404, 0.5793], ["Nb", 0.5719, 0.9141, 0.1672], ["O", 0.9167, 0.9601, 0.5473], ["O", 0.9625, 0.3745, 0.204], ["O", 0.1907, 0.2113, 0.8474], ["O", 0.0604, 0.3755, 0.7436], ["O", 0.6546, 0.3683, 0.5345], ["O", 0.0513, 0.5674, 0.0419], ["O", 0.999, 0.156, 0.6803], ["Mg", 0.8455, 0.9641, 0.254], ["Mg", 0.7141, 0.658, 0.3072], ["O", 0.3691, 0.0694, 0.0103], ["Mg", 0.2059, 0.8635, 0.8295], ["Mg", 0.0584, 0.0007, 0.4474], ["O", 0.1502, 0.1502, 0.4623], ["Mg", 0.5615, 0.7097, 0.644], ["O", 0.3418, 0.112, 0.3308], ["O", 0.5665, 0.5615, 0.2524], ["O", 0.1236, 0.1339, 0.1498], ["Mg", 0.6852, 0.1379, 0.7924], ["O", 0.1569, 0.9393, 0.9879], ["O", 0.0323, 0.4068, 0.4734], ["Mg", 0.6182, 0.4241, 0.3697], ["Mg", 0.1163, 0.7918, 0.3241], ["Mg", 0.493, 0.1845, 0.3018], ["O", 0.8245, 0.4942, 0.9024], ["O", 0.8326, 0.2502, 0.8185], ["Mg", 0.4745, 0.6113, 0.397], ["O", 0.244, 0.4977, 0.8713], ["O", 0.3955, 0.9691, 0.5375]]}, "structure_after_r2scan": {"lattice_angstrom": [[11.341, 0.036, 0.195], [0.036, 11.105, -0.026], [0.195, -0.026, 11.453]], "sites_fractional": [["Mg", 0.8811, 0.4609, 0.0738], ["O", 0.3087, 0.5492, 0.1191], ["O", 0.3643, 0.2765, 0.6457], ["O", 0.1825, 0.8791, 0.4622], ["O", 0.7055, 0.8368, 0.2215], ["O", 0.6076, 0.6448, 0.4826], ["O", 0.4138, 0.2896, 0.9243], ["Mg", 0.7264, 0.3447, 0.9176], ["O", 0.4576, 0.8009, 0.0943], ["Mg", 0.7745, 0.7802, 0.0543], ["O", 0.8438, 0.7568, 0.6477], ["O", 0.0498, 0.6322, 0.2748], ["O", 0.2177, 0.3827, 0.2848], ["O", 0.5289, 0.8088, 0.7906], ["Mg", 0.2097, 0.6212, 0.998], ["O", 0.6776, 0.5998, 0.7157], ["Mg", 0.3191, 0.9429, 0.3584], ["Mg", 0.5601, 0.4968, 0.7905], ["Mg", 0.6369, 0.5328, 0.0953], ["Mg", 0.6811, 0.8671, 0.84], ["O", 0.7233, 0.3816, 0.0824], ["Mg", 0.1064, 0.4768, 0.1885], ["Mg", 0.379, 0.4559, 0.9802], ["Mg", 0.9953, 0.919, 0.935], ["Mg", 0.5484, 0.9668, 0.4594], ["Mg", 0.0311, 0.7611, 0.6669], ["Mg", 0.0479, 0.488, 0.8845], ["Nb", 0.7931, 0.8531, 0.5255], ["O", 0.8325, 0.7552, 0.3991], ["Mg", 0.471, 0.7224, 0.9302], ["Mg", 0.0923, 0.9577, 0.1576], ["Mg", 0.7851, 0.0512, 0.9918], ["Nb", 0.4805, 0.1861, 0.0296], ["O", 0.4598, 0.2959, 0.1566], ["Mg", 0.187, 0.482, 0.4233], ["Mg", 0.7088, 0.2262, 0.1566], ["Mg", 0.964, 0.6882, 0.1407], ["O", 0.2995, 0.7463, 0.923], ["O", 0.7887, 0.74, 0.8873], ["O", 0.9937, 0.3397, 0.9699], ["Mg", 0.9216, 0.0096, 0.7141], ["O", 0.5397, 0.1503, 0.4771], ["Mg", 0.7243, 0.5323, 0.549], ["O", 0.5633, 0.0806, 0.1758], ["Mg", 0.0311, 0.2543, 0.5357], ["O", 0.0402, 0.896, 0.773], ["Mg", 0.3435, 0.7027, 0.2108], ["O", 0.2311, 0.5064, 0.5952], ["O", 0.5208, 0.1059, 0.7585], ["O", 0.2365, 0.8491, 0.2115], ["Mg", 0.2896, 0.6166, 0.7448], ["Mg", 0.1869, 0.1094, 0.9886], ["O", 0.9286, 0.8561, 0.084], ["Mg", 0.2242, 0.699, 0.5219], ["Mg", 0.5472, 0.2407, 0.6412], ["O", 0.3008, 0.9913, 0.7601], ["O", 0.8602, 0.4885, 0.6437], ["O", 0.7865, 0.0008, 0.8252], ["Nb", 0.7228, 0.1752, 0.4607], ["Mg", 0.0375, 0.508, 0.6219], ["O", 0.6675, 0.2623, 0.3169], ["O", 0.3064, 0.645, 0.3751], ["Mg", 0.3089, 0.8876, 0.048], ["Mg", 0.2007, 0.2048, 0.2934], ["O", 0.4455, 0.565, 0.6853], ["O", 0.5269, 0.5515, 0.955], ["O", 0.9854, 0.0989, 0.9426], ["Nb", 0.0079, 0.2319, 0.8325], ["Mg", 0.232, 0.3621, 0.7492], ["Mg", 0.9027, 0.3731, 0.3553], ["Mg", 0.3538, 0.1545, 0.7916], ["O", 0.6325, 0.8762, 0.5825], ["O", 0.4459, 0.4268, 0.4076], ["O", 0.7934, 0.5111, 0.3816], ["O", 0.7324, 0.0078, 0.4048], ["Mg", 0.244, 0.929, 0.6136], ["O", 0.7274, 0.158, 0.6232], ["O", 0.8355, 0.1087, 0.1453], ["Mg", 0.3778, 0.4362, 0.2456], ["O", 0.4834, 0.882, 0.3161], ["Mg", 0.9434, 0.6047, 0.4129], ["O", 0.0051, 0.9313, 0.3028], ["O", 0.7965, 0.6238, 0.1329], ["Mg", 0.9787, 0.2169, 0.1093], ["Nb", 0.8312, 0.6112, 0.7835], ["O", 0.2257, 0.7632, 0.6788], ["O", 0.6287, 0.3387, 0.7753], ["Mg", 0.3414, 0.1497, 0.505], ["O", 0.6457, 0.1764, 0.9779], ["Mg", 0.7775, 0.3328, 0.6733], ["O", 0.0054, 0.6206, 0.7713], ["O", 0.6591, 0.9111, 0.0146], ["Mg", 0.4659, 0.9513, 0.7059], ["O", 0.0561, 0.6657, 0.5208], ["O", 0.8829, 0.2209, 0.4403], ["Mg", 0.3937, 0.44, 0.5724], ["Nb", 0.5683, 0.9086, 0.1693], ["O", 0.9185, 0.9591, 0.5497], ["O", 0.964, 0.3718, 0.1988], ["O", 0.1918, 0.214, 0.8505], ["O", 0.0618, 0.379, 0.7414], ["O", 0.6649, 0.3583, 0.534], ["O", 0.0505, 0.5722, 0.0402], ["O", 0.004, 0.1589, 0.6796], ["Mg", 0.8452, 0.9602, 0.249], ["Mg", 0.7155, 0.6574, 0.3042], ["O", 0.3702, 0.0619, 0.0184], ["Mg", 0.2073, 0.865, 0.8302], ["Mg", 0.0536, 0.0068, 0.4456], ["O", 0.1519, 0.1523, 0.4625], ["Mg", 0.5613, 0.7061, 0.6444], ["O", 0.3465, 0.1189, 0.3321], ["O", 0.5624, 0.5667, 0.2493], ["O", 0.127, 0.1355, 0.1519], ["Mg", 0.6833, 0.1413, 0.795], ["O", 0.1564, 0.9342, 0.9915], ["O", 0.0283, 0.4214, 0.4655], ["Mg", 0.6255, 0.4249, 0.3723], ["Mg", 0.1091, 0.7868, 0.3349], ["Mg", 0.4979, 0.1936, 0.308], ["O", 0.8289, 0.4956, 0.8985], ["O", 0.8361, 0.2491, 0.819], ["Mg", 0.4735, 0.6087, 0.3957], ["O", 0.2439, 0.4983, 0.8705], ["O", 0.3918, 0.9716, 0.5376]]}, "run_times": ["r²SCAN and HSE06 on the channel's crystal in our DFT code (8 atoms): 120 s on 16 vCPUs (Intel Xeon).", "melt, quench and vibrations of the glass with PET-MAD, 6 runs (125 atoms): 2,268 to 2,381 s each on 4 vCPUs (AMD EPYC).", "r²SCAN relaxation of the glass in our DFT code, 6 runs (125 atoms): 158 to 848 s each on 16 vCPUs (Intel Xeon).", "levels of the glass in our DFT code, once with HSE06 and twice with dielectric-dependent PBE0, 6 runs (125 atoms): 310 to 612 s each on 16 vCPUs (AMD EPYC, Intel Xeon).", "melt and quench of the insulator on the channel with PET-MAD, 10 runs (243 atoms): 955 to 2,153 s each on 16 vCPUs (AMD EPYC, Intel Xeon).", "r²SCAN relaxation of the stack in our DFT code, 10 runs (243 atoms): 120 to 474 s each on 16 vCPUs (AMD EPYC, Intel Xeon)."]}